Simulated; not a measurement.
{"formula": "InTa3O9", "space_group": "P2_1/m", "property": "electric field gradients and quadrupole couplings", "method": {"name": "r²SCAN", "program": "dft", "known_error": "In our tests on 74 crystals, 83 quadrupole couplings of various elements lay typically 10% from the measured ones, and within 25% four times in five, though small ones can be far off."}, "notes": ["The gradients are for atoms at rest. Vzz is the tensor's principal value of largest size. A coupling is the size of eQVzz/h, for the isotope's tabulated quadrupole moment Q (Stone, IAEA, INDC(NDS)-0833, 2021). A site's number counts its element's sites in the structure's order.", "Spin–orbit coupling is left out, which can move the gradients at and beside In and Ta. In our tests it moved some heavy elements' by next to nothing, and Bi's in Bi₂Se₃ by over half.", "The remaining notes are on the crystal's structure and ground state.", "In a wide-gap oxide of Ti, V, Nb, Ta, Mo or W, the gap in r²SCAN is typically 0 to 15% below the measured edge of absorption, by our tests."], "caution": "Some of these results are doubtful; see the notes after them.", "values": {"sites": {"In": {"Vzz_1e21_V_per_m2": -9.94, "asymmetry": 0.49, "Vzz_axis": "towards a neighbouring O", "isotope": "115In", "quadrupole_coupling_size_MHz": 185, "highest_NQR_line_MHz": 30.3}, "Ta1": {"Vzz_1e21_V_per_m2": -28.5, "asymmetry": 0.79, "isotope": "181Ta", "quadrupole_coupling_size_MHz": 2181, "highest_NQR_line_MHz": 437}, "Ta2": {"Vzz_1e21_V_per_m2": 11.0, "asymmetry": 0.7, "isotope": "181Ta", "quadrupole_coupling_size_MHz": 845, "highest_NQR_line_MHz": 172}, "O1": {"Vzz_1e21_V_per_m2": -0.64, "asymmetry": 0.6, "isotope": "17O", "quadrupole_coupling_size_MHz": 0.395, "highest_NQR_line_MHz": 0.112}, "O2": {"Vzz_1e21_V_per_m2": -3.86, "asymmetry": 0.44, "isotope": "17O", "quadrupole_coupling_size_MHz": 2.39, "highest_NQR_line_MHz": 0.693}, "O3": {"Vzz_1e21_V_per_m2": -5.22, "asymmetry": 0.39, "isotope": "17O", "quadrupole_coupling_size_MHz": 3.23, "highest_NQR_line_MHz": 0.943}, "O4": {"Vzz_1e21_V_per_m2": 3.23, "asymmetry": 0.87, "isotope": "17O", "quadrupole_coupling_size_MHz": 2.0, "highest_NQR_line_MHz": 0.539}, "O5": {"Vzz_1e21_V_per_m2": 4.38, "asymmetry": 0.42, "isotope": "17O", "quadrupole_coupling_size_MHz": 2.71, "highest_NQR_line_MHz": 0.787}, "O6": {"Vzz_1e21_V_per_m2": -1.24, "asymmetry": 0.85, "isotope": "17O", "quadrupole_coupling_size_MHz": 0.768, "highest_NQR_line_MHz": 0.208}}}, "structure": {"cell": {"a": 5.126, "b": 7.393, "c": 8.279, "beta": 91.99}, "sites": [["In", "2e", 0.0268, 0.25, 0.4411], ["Ta", "2a", 0, 0, 0], ["Ta", "4f", 0.474, 0.0078, 0.6964], ["O", "2e", 0.1083, 0.25, 0.9766], ["O", "2e", 0.3244, 0.25, 0.6502], ["O", "2e", 0.3955, 0.25, 0.3177], ["O", "4f", 0.15, 0.5691, 0.7854], ["O", "4f", 0.2552, 0.5527, 0.4718], ["O", "4f", 0.3287, 0.5601, 0.1204]], "relaxed_in": "r²SCAN", "starting_structure": "a calculated one from the Materials Project"}, "ground_state": {"method": "r²SCAN", "program": "dft", "energy_above_hull_meV_per_atom": 55, "magnetic_order": "none"}, "notes_on_the_results": {"notes": ["By Löwdin's projections, In's p orbital along the axis of Vzz holds 0.41 electrons, and the two across it 0.38 each on average. These counts move charge from anions to cations, so they compare only between sites with like neighbours, and to about 0.03 electron. In our tests an imbalance of under 0.2 electron followed the gradient poorly.", "Where the asymmetry is near 1, Vzz's sign and axis say little.", "The remaining notes are on the crystal's structure and ground state.", "Learned potentials relaxed some other structures of this formula and put them higher, and DFT didn't calculate them, so one may still be lower."]}, "run_times": {"this_property": ["r²SCAN single point with electric field gradients (26 atoms, 144 k-points): 11 s on 16 vCPUs (AMD EPYC).", "r²SCAN single point (26 atoms, 144 k-points): 14 s on 16 vCPUs (AMD EPYC).", "Together these used 6.7 vCPU-minutes."]}}